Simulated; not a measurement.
{"formula": "Ho3Ga5O12", "space_group": "Ia-3d", "property": "band gap under pressure", "method": {"name": "r²SCAN, from cells of slightly less and more volume with the shape and atoms relaxed, at 0 K", "program": "our DFT code", "known_error": "In our tests of r²SCAN on nine mostly stiff crystals without moments, the gap's dE/d ln V was on average 1.0 eV from the measured one and its dE/dP 7 meV per GPa, though a soft crystal's error per GPa can be many times that; none of those tests used our PAW files with 4f in the core."}, "notes": ["With 4f held in the core, the band edges are those of the other electrons, and the real crystal may have a 4f level between them.", "The remaining notes are on the crystal's structure and ground state.", "Ho is calculated as trivalent, with its 4f electrons held in the core, so their moment and levels are left out. Its PAW file is pslibrary's, regenerated with an added f projector that was set by agreement with VASP.", "The gap in r²SCAN is usually too narrow, but the 4f levels that are left out, above all Pr's and Tb's, can really lie inside a wide gap, and make the real one narrower still."], "structure": {"cell": {"a": 12.233}, "sites": [["Ho", "24c", 0.125, 0, 0.25], ["Ga", "16a", 0, 0, 0], ["Ga", "24d", 0.375, 0, 0.25], ["O", "96h", 0.0272, 0.0561, 0.6501]], "relaxed_in": "r²SCAN", "starting_structure": "a measured one from the Crystallography Open Database"}, "values": {"gap_slope_with_pressure_meV_per_GPa": 37.5, "gap_slope_with_log_volume_eV": -6.81, "least_direct_gap_slope_with_log_volume_eV": -6.81, "hydrostatic_bulk_modulus_GPa": 182}, "ground_state": {"method": "r²SCAN", "program": "our DFT code", "energy_above_hull_meV_per_atom": 0, "band_gap_eV": 4.24, "magnetic_order_without_4f_moments": "none"}, "notes_on_the_results": {"notes": ["With 2% less and more volume (steps of 0.02 in ln V), and the shape and atoms relaxed, the pressure changes by +3.81 and −3.46 GPa, which is a bulk modulus of 182 GPa.", "The r²SCAN gap changes by +135 meV when squeezed and by −138 meV when stretched, so dE/d ln V is −6.81 eV and dE/dP is 37.5 meV per GPa.", "The gap stays direct, so the least direct gap has nearly the same slope."]}, "run_times": {"this_property": ["Our DFT code, r²SCAN relaxation in a fixed cell, 3 runs (80 atoms, 4×4×4 k-mesh): from 29 s to 84 s (both of those: 4 steps) on 16 vCPUs, summing to 2.5 min.", "Our DFT code, r²SCAN single point with band energies, 6 runs (80 atoms, 3×3×3 k-mesh, bands at 16 k-points): 13 to 32 s each on 16 vCPUs, summing to 2.4 min.", "Together these used 79 vCPU-minutes."]}}